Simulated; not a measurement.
{"property": "adsorption energy", "adsorbate": "pyridine", "adsorbate_name": "pyridine", "adsorbate_formula": "C5H5N", "surface": "bare Nb(110)", "series": ["Adsorption of pyridine on the close-packed faces of bare metals, changing the metal"], "definition": "The energy of the slab with one adsorbate, less those of the relaxed clean slab and the free adsorbate, so that a negative one means binding. It has no zero-point, thermal or spin–orbit term.", "method": "Plane-wave PAW DFT, with a dipole correction and Gaussian smearing of 0.2 eV, extrapolated to none. r²SCAN+rVV10 relaxed the slabs at a cutoff of 570 eV with a Γ-centred 3×3 mesh. rev-vdW-DF2 and vdW-DF2 each relaxed the lowest structure and its references again, with no search of its own (so a looser form may be lower in it) and with the slab scaled to its own lattice, at 510 eV (570 for vdW-DF2). The free adsorbate is in a box, at Γ with 0.01 eV of smearing, relaxed from a conformer that the learned potential OrbMol chose. The DFT code's cutoffs are the middle of a smooth edge, and its single points have its search for lower electronic states. The slab's runs have no spin.", "slab": "The slab was cut from the bulk crystal, with 4 atomic layers. The lowest 2 are held at the bulk's places. Its cell has 64 Nb, and one adsorbate on one side, which is 0.81 per nm².", "search": "The learned potential PET-MAD with D3 and another learned potential proposed poses from 240 starts and 64 further moves. DFT took a few steps in 10 trials, and went on to relax 2. The search was for the whole molecule, and didn't look for its reactions, whose products may lie much lower. Starts were put in contact, so a barrier may lie between the gas and a structure here.", "known_errors": "Against 16 measured energies of NH₃ and small organic molecules on Cu, Ag, Au and Pt, r²SCAN+rVV10 failed our check. It missed them by 0.22 eV on average (31% of their mean), always binding too strongly, and changes between like cases by 0.22 eV (42%). The other methods' errors in the energies were 11% in rev-vdW-DF2, 34% in vdW-DF2 and 55% in RPBE (4 cases). Against the RPA on its own structures, on Cu, Ru, Mo and TiN, r²SCAN+rVV10 bound molecules more strongly by 0.42 eV on average (44%, in 38 cases), and atoms and radicals by 0.45 eV (12%, in 17). rev-vdW-DF2 did so by 21% and 13%. In 70 random cases, two searches that were at least as thorough as this one differed by over 0.05 eV in five (by up to 1.2 eV, or about 50%), and in a sixth only one of them found a minimum with the molecule whole. So a lower structure is missed in a few per cent or more. In 25 cases, 1.3 to 2 times the area moved the energy by 0.02 eV on average (1%), and 0.19 at most. On ten metallic faces two more held layers moved CO's and O's energies by 0.06 eV on average (2%), and by 0.13 at most.", "adsorption_energy_eV": {"r²SCAN+rVV10": -3.58, "rev-vdW-DF2": -3.08, "vdW-DF2": -1.42}, "agreement": "The 3 functionals agree on the sign. They span 2.16 eV, or 60% of r²SCAN+rVV10's value.", "log10_of_the_desorption_rate_per_s": {"about": "Only an estimate, which takes the binding energy for the barrier. Its prefactor of 1e16 per second is assumed, and could be off by two or three powers of ten. Each 0.1 eV of error in the energy is about another, and r²SCAN+rVV10 mostly binds too strongly, so the true rate is probably higher, and may lie outside the range. A reaction may come first.", "150 °C": {"r²SCAN+rVV10": -27, "range_over_the_functionals": [-27, -1]}, "300 °C": {"r²SCAN+rVV10": -15, "range_over_the_functionals": [-15, 4]}}, "in_r²SCAN+rVV10": {"geometry": {"about": "A bond here is a distance within 0.4 Å of the sum of two covalent radii, or 0.3 Å with H.", "binding": "Its N is bonded to 2 Nb of the surface; 3 of its C are each bonded to 1 Nb of the surface; 2 of its C are each bonded to 2 Nb of the surface.", "bonds_to_the_surface": {"adsorbate N (which had bonds to 2 C) to surface Nb": {"ang": [2.06, 2.3], "bond_index_ICOBI": [0.61, 0.33]}, "adsorbate C (which had bonds to 1 C, 1 H and 1 N) to surface Nb": {"ang": [2.28, 2.37], "bond_index_ICOBI": [0.34, 0.39]}, "adsorbate C (which had bonds to 2 C and 1 H) to surface Nb": {"ang": [2.34, 2.38, 2.42, 2.44, 2.48], "bond_index_ICOBI": [0.31, 0.35, 0.28, 0.26, 0.29]}}, "height_of_its_lowest_N_over_the_outermost_Nb_ang": 1.64, "its_most_changed_bonds_free_and_adsorbed_ang": {"C–N": [[1.334, 1.447], [1.334, 1.393]], "C–C": [[1.389, 1.495], [1.388, 1.488], [1.388, 1.443], [1.389, 1.423]], "C–H": [[1.083, 1.098], [1.086, 1.095], [1.083, 1.091], [1.086, 1.091]]}, "largest_move_in_the_slab_but_for_H_ang": {"Nb": 0.16}, "shortest_distance_to_its_periodic_images_ang": 7.06}, "parts_of_the_energy_eV": {"straining_the_slab": 0.35, "straining_the_adsorbate": 3.53, "joining_the_two_in_those_shapes": -7.46}, "rVV10's_term_within_the_whole_eV": -0.6, "bader_charges_e": {"net_on_the_adsorbate's_atoms": -1.83, "at_its_closest_bonds_before_and_after": {"adsorbate N (which had bonds to 2 C)": [-1.24, -1.32], "adsorbate C (which had bonds to 1 C, 1 H and 1 N)": [0.58, 0.2], "adsorbate C (which had bonds to 2 C and 1 H)": [-0.02, -0.17], "surface Nb": [-0.11, 0.48]}}, "dipole_of_the_free_adsorbate_debye": 2.27, "work_function_clean_and_covered_eV": [4.67, 4.01], "d_band_centre_of_the_clean_site_from_the_fermi_level_eV": {"Nb": 0.98}, "other_relaxed_structures": [{"binding": "4 of its C are each bonded to 2 Nb of the surface; its N is bonded to 2 Nb of the surface; 1 of its C is bonded to 1 Nb of the surface.", "closest_bonds": ["adsorbate C (which had bonds to 1 C, 1 H and 1 N) to surface Nb, 2.30 Å", "adsorbate N (which had bonds to 2 C) to surface Nb, 2.27 Å"], "energy_from_the_same_zero_eV": -3.53}], "structure": {"about": "In Å, from the slab's nearest atom, with z along the outward normal.", "cell_ang": [[11.411, 0.0, 0.0], [-3.804, 10.758, 0.0], [0.0, 0.0, 28.0]], "adsorbate": ["C -2.42 2.99 1.93", "C -1.09 3.47 2.23", "C 0.02 2.60 2.02", "N -0.30 1.33 1.55", "C -1.55 0.65 1.81", "C -2.74 1.54 1.84", "H -3.22 3.65 2.28", "H -0.95 4.45 2.68", "H 1.02 2.80 2.40", "H -1.49 -0.05 2.65", "H -3.51 1.20 2.54"], "nearest_atoms_of_the_slab": ["Nb 0.00 0.00 0.00", "Nb -0.96 2.87 -0.03", "Nb -2.90 0.09 -0.05", "Nb -3.87 2.78 0.01", "Nb 1.95 2.75 -0.10", "Nb -2.02 5.55 -0.11", "Nb -4.92 5.55 -0.12", "Nb 0.94 5.49 -0.16", "Nb -5.77 0.11 -0.13", "Nb -1.91 -2.62 -0.13", "Nb 2.93 0.01 -0.10"]}}, "as_the_other_functionals_relaxed_it": {"rev-vdW-DF2": {"lattice_longer_by_percent": 0.0, "bond_from_its_N_to_Nb_ang": 2.07}, "vdW-DF2": {"lattice_longer_by_percent": 2.6, "bond_from_its_N_to_Nb_ang": 2.12}}, "orbital_levels_from_the_vacuum_eV": {"about": "An empty level within 1.2 eV of the vacuum is left out.", "r²SCAN+rVV10": {"free_adsorbate": {"highest_filled": -6.22, "lowest_empty": -1.66}}}, "runs_below": "They are those on the slab with its adsorbate, and any that ran out of memory. The references' had like inputs, and are left out with their warnings. The first steps were stopped after six on purpose, which the DFT code can call a failure.", "run_times": ["relaxations with a learned potential, and not DFT (75 atoms): 25 s on one shared H100.", "search for poses with the learned potential PET-MAD-S 1.6.0 and D3 (75 atoms): 563 s on 16 vCPUs (AMD EPYC).", "r²SCAN+rVV10 first steps from several poses in the DFT code, 3 runs (75 atoms): 1,600 to 2,464 s each on 8 vCPUs (AMD EPYC, Intel Xeon).", "r²SCAN+rVV10 relaxation, 2 runs (75 atoms): 221 to 272 s each on 8 vCPUs (AMD EPYC).", "r²SCAN+rVV10 single point, 2 runs (75 atoms): 215 to 433 s each on 16 vCPUs (AMD EPYC).", "rev-vdW-DF2 relaxation (75 atoms): 405 s on 8 vCPUs (AMD EPYC).", "rev-vdW-DF2 single point (75 atoms): 70 s on 16 vCPUs (AMD EPYC).", "run in the DFT code that needed more memory: 354 s on 8 vCPUs (Intel Xeon).", "vdW-DF2 relaxation (75 atoms): 255 s on 16 vCPUs (AMD EPYC).", "vdW-DF2 single point (75 atoms): 80 s on 16 vCPUs (AMD EPYC)."]}